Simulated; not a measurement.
{"step": "BH2N(C(CH3)(NCH(CH3)2))(CH(CH3)2)* → BHN(C(CH3)(NCH(CH3)2))(CH(CH3)2)* + H*", "face": "Cu(111)", "about": "Part of a network of reactions for the thermal atomic layer deposition of Cu on itself. The slab was cut from the crystal at rev-vdW-DF2's lattice (a = 3.608 Å), and is 6.2 Å thick, with its lowest 50% of atoms held. In rev-vdW-DF2's tests of this slab with Cl, CO and an adatom, a finer k-mesh than the energies' moved an energy of adsorption by up to 0.02 eV (1.4%), a wider cell (where the site was the same) by 0.03 eV (2.2%), and more held layers by 0.04 eV (3.0%), where the percentages are of those energies' mean size.", "method": "Plane-wave PAW DFT in our DFT code. rev-vdW-DF2 made the structures and vibrations, from starts that learned potentials proposed, and r²SCAN+rVV10, optB88-vdW and RPBE are single points on those structures. optB88-vdW is close kin to rev-vdW-DF2, so their agreement shows little, and RPBE has no dispersion, so it binds large fragments too weakly. A star marks what is adsorbed. Each fragment is alone in its cell on a clean face, where a film that grows is crowded and rough. Energies are electronic, with no zero-point energy unless they say so. The slab is Cu100, with its lowest 50 atoms held, in a cell of 1.41 nm² by 25 Å, with a dipole correction. Its k-mesh is 2×2 shifted for structures and 3×3 shifted for energies, which are extrapolated from a Gaussian smearing of 0.2 eV. Each energy had a search for lower electronic states. rev-vdW-DF2's also tested for a magnet, and the other methods have spin only where it found one. Wavenumbers are with the slab held still, so by the reduced mass the stretch of a bond to one of its atoms is too low, by up to about half where that atom is much the lighter. Reactants and products are each at their lowest found, and apart, from runs that aren't among those timed here. Free molecules and solids were relaxed in rev-vdW-DF2 too, in cells and meshes of their own, and each method has one cutoff for them and the slab. Atoms count as bonded within 1.22 times the sum of their covalent radii plus 0.1 Å, and hollows of different stacking aren't told apart.", "search": "The learned potential PET-MAD began 18 scans and 40 guesses with the bonds half made, and refined the lowest, which it also tried at 24 other places. Another learned potential climbed from 32 copies of the lowest tops. DFT tried 3 of the lowest paths, and a lower one may exist. Moves between sites and conformers are taken to be faster than the step. One calculator jumped between all these structures, which is the likely cause of any warning on its trajectory's energy.", "known_errors": ["Against 15 barriers of small molecules on Ru, Rh, Ir and NiAl, derived from measurements (three are those of functionals that match molecular beams, one of them RPBE), the mean absolute error was 0.41 eV (46% of the mean size) in rev-vdW-DF2, 0.50 (55%) in r²SCAN+rVV10, 0.35 (39%) in optB88-vdW and 0.16 (18%) in RPBE. On average rev-vdW-DF2 put the 7 from the gas 0.56 eV (77%) too low, the 5 splittings on the surface 0.29 eV (31%) too low and the 3 recombinations 0.28 eV (22%) too high. In rev-vdW-DF2, 29 differences between them of over 0.2 eV (0.87 on average) were 58% off, and 86% had the right sign. So rev-vdW-DF2 missed our pass mark (0.2 eV and 25%, with differences under 50% off and 85% right in sign). RPBE met it. Trends between faces are barely tested. No measured case had a halogen, a precursor or a large ligand, or was on Mo or a silicide.", "A random 162 steps were searched again on PET-MAD alone, about three times as hard and from another seed. In rev-vdW-DF2 its top was over 0.1 eV lower (about 14% of a typical barrier) in 24, and that much higher in 11. Only 10 of the lower ones were converged saddles that lead to the products, and those were at most 0.5 eV lower.", "As a test of the program alone, VASP made r²SCAN+rVV10 single points on the same structures for 1099 steps of smaller fragments without spin. Its barriers differed from our DFT code's by a mean 0.004 eV (0.6% of their mean size), and by at most 0.03."], "outcome": "The top is a saddle that was converged on DFT's forces, with a negative curvature along its mode. DFT relaxations from its two sides gave the structures before and after it. Those could stop at 0.05 eV/Å, so either may be a shelf and no true minimum.", "top_above_the_reactants_eV": {"rev-vdW-DF2": 0.64, "r²SCAN+rVV10": 0.6, "optB88-vdW": 0.69, "RPBE": 0.54, "range": "0.15 eV, 24% of their mean size (0.09 eV without RPBE)"}, "top_above_the_free_molecule_eV": {"rev-vdW-DF2": -0.42, "r²SCAN+rVV10": -1.03, "optB88-vdW": -0.45, "RPBE": 1.51, "range": "2.54 eV, 298% of their mean size (0.61 eV without RPBE)", "signs": "differ, but only by RPBE's"}, "reaction_energy_eV": {"rev-vdW-DF2": 0.33, "r²SCAN+rVV10": 0.27, "optB88-vdW": 0.37, "RPBE": 0.17, "range": "0.20 eV, 70% of their mean size (0.10 eV without RPBE)", "signs": "agree"}, "rates": {"about": "By transition-state theory, at kT/h over the highest in free energy of the top and the two sides, with no tunnelling, diffusion or count of equivalent paths. Where two fragments meet, a constant is per site, and is to be multiplied by both coverages. The adsorbate's atoms vibrate harmonically on a rigid slab, with imaginary modes and those under 50 cm⁻¹ raised to that, which understates the entropy of what is loosely bound.", "°C": [200, 300, 400], "forward": {"rev-vdW-DF2_zero_point_change_to_the_top_eV": -0.1, "rev-vdW-DF2_prefactor_over_the_top_at_300_°C_per_s": "1.2e+13", "log10_rate_constant_per_s": {"rev-vdW-DF2": [7.3, 8.3, 9.1], "r²SCAN+rVV10": [7.7, 8.7, 9.4], "optB88-vdW": [6.7, 7.8, 8.7], "RPBE": [8.3, 9.2, 9.8], "range": [1.6, 1.4, 1.1], "range_without_RPBE": [1.0, 0.9, 0.7]}}, "backward": {"rev-vdW-DF2_zero_point_change_to_the_top_eV": -0.04, "rev-vdW-DF2_prefactor_over_the_top_at_300_°C_per_s": "1.0e+13", "log10_rate_constant_per_s": {"rev-vdW-DF2": [10.0, 10.6, 11.0], "r²SCAN+rVV10": [9.8, 10.4, 10.9], "optB88-vdW": [9.9, 10.5, 10.9], "RPBE": [9.4, 10.1, 10.6], "range": [0.6, 0.5, 0.4], "range_without_RPBE": [0.2, 0.2, 0.1]}}, "from_the_gas": {"about": "Of an ideal gas that is trapped at every collision, and then either leaves or takes this step, on 15 sites a nm².", "collisions_per_site_and_s_at_10_Pa": [6500.0, 5900.0, 5500.0], "log10_chance_per_collision": {"rev-vdW-DF2": [-1.5, -2.3, -2.8], "r²SCAN+rVV10": [0.0, 0.0, 0.0], "optB88-vdW": [-1.3, -2.1, -2.7], "RPBE": [-22.1, -19.3, -17.3], "range": [22.1, 19.3, 17.3], "range_without_RPBE": [1.5, 2.3, 2.8]}}}, "in_rev-vdW-DF2": {"apart": {"BH2N(C(CH3)(NCH(CH3)2))(CH(CH3)2)*": "B to 3 Cu; H to 1 Cu (×2); N to 1 Cu", "BHN(C(CH3)(NCH(CH3)2))(CH(CH3)2)*": "B to 3 Cu; H to 1 Cu; N to 1 Cu", "H*": "H to 3 Cu"}, "along_the_path": {"before": {"eV_against_the_top_on_the_structures_mesh": -0.49, "parting_B1–H3_Å": 1.28, "bonded": "B to 3 Cu; H to 1 Cu (×2); N to 1 Cu"}, "top": {"eV_against_the_top_on_the_structures_mesh": 0.0, "parting_B1–H3_Å": 1.88, "bonded": "B to 3 Cu; H to 1 Cu (×2); N to 1 Cu"}, "after": {"eV_against_the_top_on_the_structures_mesh": -0.23, "parting_B1–H3_Å": 2.79, "bonded": "B to 3 Cu; H to 1 Cu; H to 3 Cu; N to 1 Cu"}}, "at_the_top": {"bonds_to_the_slab_Å": {"B1–Cu(s)": [2.06, 2.17, 2.2], "H2–Cu(s)": [1.72], "H3–Cu(s)": [1.59], "N10–Cu(s)": [2.08]}, "own_bonds_Å": {"B1–H2": 1.26, "B1–N4": 1.46, "N4–C5": 1.39, "C5–C6": 1.51, "C5–N10": 1.31, "N10–C11": 1.49, "C11–C13": 1.53, "C11–C17": 1.53, "N4–C21": 1.5, "C21–C23": 1.53, "C21–C27": 1.53}, "bader_charge_e": -0.29, "bader_charges_e": {"B1": 1.12, "N4": -1.37, "C5": 1.0, "C6": 0.02, "N10": -1.1, "C11": 0.31, "C13": 0.02, "C17": 0.02, "C21": 0.32, "C23": 0.01, "C27": 0.02}, "work_function_eV": {"clean": 5.04, "with_it": 3.7}, "d_band_centre_of_the_bonded_atoms_when_clean_eV": -2.45, "largest_move_of_a_slab_atom_Å": 0.27, "wavenumbers_cm-1": "700i 45 48 57 72 92 109 137 138 146 166 179 204 219 236 247 269 313 320 326 377 400 418 430 469 486 508 554 583 662 743 761 763 862 896 898 904 924 933 982 1007 1018 1052 1106 1115 1118 1140 1152 1166 1268 1274 1301 1311 1344 1349 1353 1367 1369 1371 1393 1418 1423 1425 1433 1435 1441 1446 1449 1452 1453 1467 1536 2039 2696 2929 2933 2940 2945 2960 2993 2996 2999 3008 3011 3011 3013 3021 3025 3044 3141", "structure_Å": "B1 0.00 0.00 1.54; H2 -0.03 1.25 1.71; H3 1.86 0.01 1.23; N4 -0.31 -0.59 2.84; C5 -0.06 -1.91 3.22; C6 -0.01 -2.16 4.71; H7 -1.02 -2.25 5.13; H8 0.51 -1.35 5.23; H9 0.52 -3.09 4.93; N10 0.13 -2.86 2.34; C11 0.47 -4.24 2.77; H12 0.52 -4.79 1.81; C13 1.89 -4.39 3.35; H14 2.00 -4.05 4.38; H15 2.61 -3.85 2.72; H16 2.16 -5.46 3.32; C17 -0.63 -4.97 3.53; H18 -1.60 -4.80 3.04; H19 -0.43 -6.06 3.49; H20 -0.72 -4.69 4.59; C21 -0.86 0.35 3.88; H22 -1.18 -0.26 4.73; C23 -2.13 1.05 3.39; H24 -1.93 1.79 2.60; H25 -2.87 0.33 3.01; H26 -2.59 1.59 4.24; C27 0.20 1.34 4.37; H28 1.10 0.82 4.72; H29 -0.20 1.94 5.20; H30 0.50 2.03 3.57; Cu(s) -0.20 1.54 0.02; Cu(s) 1.16 -0.73 0.00; Cu(s) -1.42 -0.70 0.01; Cu(s) -0.14 -2.89 0.27"}}, "notes": ["Whatever has over nine atoms other than H is in a wider cell than the rest. Each energy is taken against its own cell's clean slab.", "In RPBE the reactant lies above the free molecule at this structure, so that method's rates here mean little.", "No barrier was sought between the gas and its adsorbed state."], "run_times": ["a search for a fragment's poses with the learned potential PET-MAD (130 atoms): 1,342 s on 16 vCPUs (AMD EPYC).", "a search for a step's saddles with the learned potential PET-MAD (130 atoms): 1,747 s on 16 vCPUs (Intel Xeon).", "rev-vdW-DF2 search for a saddle and its ends in our DFT code, with the learned potential PET-MAD choosing the steps (130 atoms): 2,123 s on 16 vCPUs (Intel Xeon).", "rev-vdW-DF2 relaxation of a slab in our DFT code (100 atoms): 52 s on 16 vCPUs (AMD EPYC).", "rev-vdW-DF2 single point on a slab in our DFT code, with a search for lower electronic states, 3 runs (100 to 130 atoms): 39 to 1,194 s each on 16 vCPUs (AMD EPYC, Intel Xeon).", "r²SCAN+rVV10 single point on a slab in our DFT code, with a search for lower electronic states, 2 runs (100 to 130 atoms): 264 to 699 s each on 16 vCPUs (AMD EPYC, Intel Xeon).", "optB88-vdW single point on a slab in our DFT code, with a search for lower electronic states, 2 runs (100 to 130 atoms): 116 to 194 s each on 16 vCPUs (AMD EPYC, Intel Xeon).", "RPBE single point on a slab in our DFT code, with a search for lower electronic states, 2 runs (100 to 130 atoms): 118 to 179 s each on 16 vCPUs (Intel Xeon).", "searches for saddles and their ends with a learned potential, and not DFT (130 atoms): 32 s on one shared H100.", "rev-vdW-DF2 force constants of an adsorbate by finite differences in our DFT code, 5 runs (130 atoms): 1,348 to 4,199 s each on 16 vCPUs (AMD EPYC, Intel Xeon)."]}